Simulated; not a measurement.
{"material": "amorphous SiO₂/largely crystalline HfO₂ with an oxide layer of Ca", "family": "dipole layers between amorphous silica and largely crystalline hafnia", "design": {"dopant": "Ca", "codopant": null, "share": 50}, "added_cations_1e14_per_cm2": {"Ca": 7.26}, "method": "Learned potentials made this structure. NEP89 quenched the two films, and PET-MAD relaxed them, and then, with every mass set to 25 u, melted the middle of the stack at 5000 K, held it at 3200 K for 4.5 ps, cooled it to 1400 K in 9 ps and then to 100 K, and relaxed it. r²SCAN at 500 eV (PAW, Γ point, dipole correction) then relaxed it for up to 12 steps, towards 0.12 eV/Å. Atoms tagged 0 stayed where the potentials put them, and those tagged 2 moved as one body. The undoped stacks' and crystalline oxides' values were calculated beforehand in the DFT code, with the same PAW files. A threshold shift is the vacuum step of a blank, which is the same stack with a layer of HfO₂, less this stack's.", "check_against_measurements": "This method missed its check: for six elements, differences between mean shifts were 0.32 V off, where 0.25 was allowed and predicting no change gives 0.44. That supports a large change's direction, and not its size. The other quantities are unchecked. No measured shift was compared for Ca.", "limits": "There is no silicon channel, gate metal or fixed charge, and the layer was put at the interface by hand. The potentials have no explicit long-range electrostatics. PET-MAD's energies favour large dipoles more than r²SCAN's do, so it probably exaggerates differences between layers. The slab's free faces can set its gap. The melt's height is fixed by an assumed volume for each oxide, which the added thickness mostly repeats.", "note": "This is one small glass. Its step scatters from glass to glass by 0.6 to 1.2 V, depending on the layer, so only the mean of many is a prediction. A state's shares are as the DFT code divides it among the atoms, and another division would give other shares.", "zero_of_the_shifts": "The blank only adds HfO₂ to HfO₂, which should shift nothing, yet its vacuum step lies 0.26 ± 0.05 V from that of the stack with no layer, for an unknown cause. So the zero of these shifts is unsure by about that much, and those from the blank were mostly more negative than the measured ones.", "threshold_shift_of_all_cells_V": {"mean": -0.842, "standard_error": 0.079, "cells": 128, "mean_from_the_stack_with_no_layer": -0.578}, "r2SCAN": {"vacuum_step_hafnia_less_silica_eV": -0.805, "slab_gap_eV": 4.29, "highest_filled_state_shares": {"O": 0.94, "Si": 0.01, "Hf": 0.03, "Ca": 0.02}, "lowest_empty_state_shares": {"O": 0.39, "Si": 0.0, "Hf": 0.61, "Ca": 0.0}, "threshold_shift_V": 0.031, "largest_force_left_eV_per_angstrom": 0.076, "dopants": {"Ca": {"effective_coordination_number": 4.73, "oxygen_bond_angstrom": 2.347, "share_of_its_oxygens_on_Si": 0.62, "share_of_its_oxygens_on_Hf": 0.42}}, "Si_O_Si_bridges": 43, "oxygens_on_one_Si": 10, "O_O_bonds": 0}, "structure_from_the_learned_potentials": {"cell_angstrom": [10.5, 10.5, 29.0], "elements": "O O O O O O Si O O O O Si O Si O O O O O O Si Si O O O Si O O Si Si O O Si O O O Si Si O O O Si O Si O Si O O O O O Si Si Si O O Si Si O Si O Si O Si O O O Si O O O Si O O O Hf O O O Hf Hf Hf O O O Hf Hf O O O O O O O O O O O Hf O O Hf O Hf O Hf O O Hf Hf O O Hf O O Hf Hf Hf O O O O O Hf Hf Hf O O O O O O Hf O O O Hf Hf O O Hf Hf O O O Ca Ca O Ca O Ca Ca O Ca Ca O O O Ca O", "tags": "1000110101101101010001000110101111010011010010111001100011011011001000101211222212112122121222211111122121122121211221122221211112122112111222121111111111111111", "positions_angstrom": [[0.192, 5.981, 13.306], [0.661, 9.747, 8.356], [6.392, 0.08, 6.091], [7.056, 6.276, 7.981], [9.293, 1.275, 12.085], [6.765, 4.931, 10.24], [3.548, 4.322, 8.602], [9.885, 2.182, 14.476], [1.014, 5.761, 5.733], [0.48, 0.97, 10.136], [3.846, 10.02, 11.982], [2.032, 4.522, 6.032], [3.28, 7.441, 11.17], [7.152, 9.247, 10.081], [0.21, 8.219, 6.238], [8.646, 2.043, 9.636], [8.786, 9.761, 7.08], [3.774, 5.338, 9.813], [6.623, 9.384, 8.505], [3.448, 2.837, 9.25], [7.683, 5.137, 8.911], [2.762, 8.828, 11.949], [4.848, 4.446, 7.633], [6.923, 8.059, 6.155], [3.56, 4.6, 5.38], [10.382, 6.354, 9.76], [5.797, 5.906, 12.244], [0.083, 6.417, 8.144], [1.508, 10.308, 9.63], [8.781, 2.547, 8.105], [8.315, 6.358, 12.376], [2.573, 5.221, 12.261], [3.536, 4.149, 15.068], [4.653, 4.044, 13.942], [0.452, 0.403, 5.977], [8.198, 3.538, 13.04], [10.4, 6.648, 6.534], [6.131, 1.59, 6.658], [1.279, 5.641, 10.155], [7.11, 7.663, 10.463], [1.228, 3.154, 5.583], [1.227, 4.734, 13.071], [7.602, 1.926, 7.217], [0.953, 1.858, 6.544], [10.27, 7.426, 10.996], [5.069, 4.354, 6.026], [8.966, 5.628, 9.841], [6.259, 10.028, 11.159], [8.649, 9.961, 10.191], [2.431, 1.623, 7.153], [10.278, 2.245, 7.598], [9.525, 2.646, 12.978], [9.394, 0.877, 10.514], [3.51, 1.493, 8.345], [5.62, 2.829, 5.706], [5.017, 1.381, 7.812], [7.041, 6.282, 11.347], [5.384, 10.12, 12.573], [8.871, 6.285, 6.048], [2.702, 5.978, 10.822], [0.355, 3.519, 12.438], [7.275, 6.494, 6.389], [5.679, 1.074, 13.22], [9.728, 7.183, 12.552], [2.263, 4.556, 7.644], [8.531, 4.134, 7.973], [9.624, 8.445, 13.491], [10.399, 9.663, 6.91], [6.222, 5.468, 5.634], [3.064, 0.186, 9.155], [5.781, 1.528, 17.842], [7.186, 9.444, 6.97], [7.375, 6.656, 19.943], [3.983, 10.199, 23.608], [3.988, 1.718, 19.827], [9.208, 7.941, 19.448], [9.219, 2.552, 21.606], [7.479, 7.759, 23.562], [7.485, 10.202, 23.611], [5.73, 3.8, 23.19], [5.879, 2.683, 19.428], [7.482, 1.141, 22.085], [2.105, 6.787, 17.834], [7.477, 1.367, 19.928], [3.98, 2.506, 23.557], [0.424, 10.481, 18.059], [3.985, 6.386, 22.084], [9.232, 0.022, 21.797], [7.314, 4.976, 16.247], [3.979, 4.949, 23.616], [3.954, 9.269, 19.689], [2.225, 2.546, 21.605], [0.485, 4.946, 23.62], [9.227, 7.8, 21.605], [5.734, 0.023, 21.793], [9.204, 6.378, 18.082], [0.288, 3.847, 19.505], [9.216, 9.27, 17.809], [2.082, 2.658, 19.503], [7.723, 3.813, 19.152], [7.376, 0.0, 16.022], [5.734, 9.051, 23.183], [5.728, 2.549, 21.602], [3.923, 5.694, 17.927], [7.48, 4.951, 23.62], [9.243, 2.567, 19.523], [2.255, 9.396, 17.85], [0.475, 2.504, 23.561], [9.229, 3.801, 23.195], [5.742, 8.12, 19.5], [5.734, 5.27, 21.8], [4.117, 10.316, 16.093], [7.482, 6.389, 22.09], [3.959, 6.676, 19.834], [2.463, 8.321, 13.439], [2.236, 9.048, 23.183], [0.486, 6.383, 22.088], [7.572, 0.062, 18.029], [5.35, 4.392, 18.543], [2.241, 7.795, 21.598], [7.474, 2.508, 23.563], [3.989, 7.757, 23.556], [9.233, 5.274, 21.808], [2.213, 8.069, 19.473], [3.982, 1.137, 22.083], [0.583, 5.386, 18.196], [0.529, 6.628, 19.977], [7.534, 9.157, 19.652], [0.472, 1.323, 19.964], [0.49, 7.754, 23.555], [5.554, 8.834, 13.576], [2.234, 5.268, 21.798], [9.233, 9.052, 23.188], [9.285, 1.386, 17.925], [3.481, 2.847, 15.982], [0.483, 10.195, 23.614], [7.253, 5.481, 18.065], [3.955, 0.14, 18.073], [5.697, 6.914, 17.779], [2.23, 0.02, 21.794], [0.481, 1.136, 22.087], [2.231, 3.8, 23.19], [0.568, 0.054, 16.04], [5.735, 7.798, 21.598], [2.084, 1.43, 17.956], [5.414, 1.68, 15.413], [9.257, 10.374, 14.655], [0.068, 4.346, 16.648], [2.212, 9.194, 15.506], [2.542, 4.316, 18.497], [6.052, 3.474, 12.356], [4.319, 6.676, 13.531], [1.625, 9.343, 10.905], [5.914, 8.87, 15.79], [1.144, 2.431, 15.93], [3.78, 5.594, 15.858], [0.451, 9.111, 19.635], [1.944, 4.241, 14.451], [8.998, 4.674, 15.0], [5.747, 9.51, 17.986]]}, "structure_after_r2SCAN": {"cell_angstrom": [10.5, 10.5, 29.0], "elements": "O O O O O O Si O O O O Si O Si O O O O O O Si Si O O O Si O O Si Si O O Si O O O Si Si O O O Si O Si O Si O O O O O Si Si Si O O Si Si O Si O Si O Si O O O Si O O O Si O O O Hf O O O Hf Hf Hf O O O Hf Hf O O O O O O O O O O O Hf O O Hf O Hf O Hf O O Hf Hf O O Hf O O Hf Hf Hf O O O O O Hf Hf Hf O O O O O O Hf O O O Hf Hf O O Hf Hf O O O Ca Ca O Ca O Ca Ca O Ca Ca O O O Ca O", "tags": "1000110101101101010001000110101111010011010010111001100011011011001000101211222212112122121222211111122121122121211221122221211112122112111222121111111111111111", "positions_angstrom": [[0.112, 6.082, 13.134], [0.661, 9.747, 8.356], [6.392, 0.08, 6.091], [7.056, 6.276, 7.981], [9.139, 1.281, 12.04], [6.711, 4.955, 10.201], [3.548, 4.322, 8.602], [9.357, 2.429, 14.325], [1.014, 5.761, 5.733], [0.464, 0.899, 10.207], [3.754, 10.048, 11.893], [2.032, 4.522, 6.032], [3.344, 7.402, 11.21], [7.112, 9.218, 10.071], [0.21, 8.219, 6.238], [8.645, 1.999, 9.609], [8.786, 9.761, 7.08], [3.744, 5.325, 9.821], [6.623, 9.384, 8.505], [3.448, 2.837, 9.25], [7.683, 5.137, 8.911], [2.749, 8.796, 11.914], [4.848, 4.446, 7.633], [6.923, 8.059, 6.155], [3.56, 4.6, 5.38], [10.324, 6.414, 9.749], [5.711, 5.824, 12.259], [0.083, 6.417, 8.144], [1.508, 10.281, 9.631], [8.781, 2.547, 8.105], [8.203, 6.457, 12.419], [2.465, 5.162, 12.212], [3.175, 4.095, 14.952], [4.366, 3.838, 13.912], [0.452, 0.403, 5.977], [7.887, 3.642, 12.605], [10.4, 6.648, 6.534], [6.131, 1.59, 6.658], [1.242, 5.781, 10.172], [7.008, 7.643, 10.475], [1.228, 3.154, 5.583], [1.016, 4.75, 12.911], [7.602, 1.926, 7.217], [0.953, 1.858, 6.544], [10.096, 7.537, 10.909], [5.069, 4.354, 6.026], [8.956, 5.602, 9.858], [6.192, 10.056, 11.07], [8.618, 9.905, 10.191], [2.431, 1.623, 7.153], [10.278, 2.245, 7.598], [9.213, 2.772, 12.769], [9.355, 0.823, 10.498], [3.51, 1.493, 8.345], [5.62, 2.829, 5.706], [5.017, 1.381, 7.812], [6.945, 6.253, 11.36], [5.298, 10.147, 12.456], [8.871, 6.285, 6.048], [2.684, 5.987, 10.828], [0.076, 3.601, 12.242], [7.275, 6.494, 6.389], [5.558, 1.122, 13.054], [9.633, 7.298, 12.484], [2.263, 4.556, 7.644], [8.531, 4.134, 7.973], [9.6, 8.567, 13.428], [10.399, 9.663, 6.91], [6.222, 5.468, 5.634], [3.064, 0.186, 9.155], [5.175, 1.711, 17.549], [7.186, 9.444, 6.97], [6.698, 6.825, 19.632], [3.301, 10.39, 23.312], [3.32, 1.913, 19.511], [8.551, 8.108, 19.16], [8.538, 2.743, 21.31], [6.798, 7.95, 23.266], [6.803, 10.392, 23.314], [5.049, 3.991, 22.894], [5.216, 2.868, 19.114], [6.8, 1.332, 21.789], [1.479, 6.979, 17.489], [6.806, 1.559, 19.648], [3.299, 2.697, 23.261], [-0.25, 10.651, 17.789], [3.304, 6.577, 21.788], [8.551, 0.213, 21.5], [6.734, 5.347, 15.88], [3.298, 5.14, 23.32], [3.261, 9.455, 19.404], [1.544, 2.737, 21.309], [-0.196, 5.137, 23.324], [8.546, 7.991, 21.308], [5.053, 0.214, 21.497], [8.555, 6.547, 17.802], [-0.398, 4.012, 19.098], [8.557, 9.426, 17.543], [1.405, 2.847, 19.214], [7.074, 3.959, 18.726], [6.738, 0.137, 15.797], [5.053, 9.242, 22.886], [5.046, 2.74, 21.306], [3.278, 5.865, 17.663], [6.799, 5.142, 23.324], [8.568, 2.743, 19.228], [1.571, 9.573, 17.574], [-0.206, 2.695, 23.264], [8.548, 3.992, 22.898], [5.067, 8.308, 19.223], [5.052, 5.461, 21.504], [3.451, 10.401, 15.825], [6.8, 6.58, 21.794], [3.29, 6.856, 19.548], [2.406, 8.306, 13.392], [1.554, 9.239, 22.887], [-0.196, 6.574, 21.791], [6.913, 0.242, 17.79], [4.717, 4.609, 18.283], [1.56, 7.986, 21.302], [6.793, 2.699, 23.267], [3.308, 7.948, 23.26], [8.552, 5.465, 21.512], [1.542, 8.245, 19.179], [3.3, 1.328, 21.786], [-0.06, 5.585, 17.845], [-0.121, 6.803, 19.67], [6.874, 9.328, 19.388], [-0.206, 1.514, 19.683], [-0.191, 7.945, 23.258], [5.479, 8.866, 13.441], [1.552, 5.459, 21.501], [8.551, 9.244, 22.892], [8.621, 1.556, 17.641], [3.028, 2.875, 15.954], [-0.198, 10.386, 23.317], [6.602, 5.681, 17.738], [3.26, 0.324, 17.772], [5.029, 7.136, 17.47], [1.549, 0.211, 21.498], [-0.2, 1.327, 21.791], [1.55, 3.991, 22.894], [-0.07, 0.217, 15.781], [5.053, 7.99, 21.302], [1.388, 1.604, 17.694], [4.907, 1.705, 15.176], [8.657, 10.552, 14.425], [-0.47, 4.633, 16.233], [1.478, 9.207, 15.247], [1.89, 4.505, 18.221], [5.722, 3.416, 12.186], [4.216, 6.616, 13.54], [1.627, 9.208, 10.812], [5.27, 8.967, 15.656], [0.602, 2.602, 15.723], [3.355, 5.609, 15.603], [-0.215, 9.293, 19.372], [1.629, 4.136, 14.273], [8.426, 4.905, 14.619], [5.074, 9.732, 17.767]]}, "run_times": ["melt and quench of 2 cells with the learned potential PET-MAD, 64 runs (160 atoms): 2,224 to 5,007 s each on 4 vCPUs (AMD EPYC, Intel Xeon).", "r²SCAN relaxation, 128 runs (160 atoms): 94 to 841 s each on 16 vCPUs (AMD EPYC, Intel Xeon).", "HSE06 single point, 4 runs (160 atoms): 440 to 697 s each on 16 vCPUs (AMD EPYC, Intel Xeon)."]}